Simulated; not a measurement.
{"material": "amorphous Zr₀.₉Sr₀.₁O₁.₉ on monolayer MoTe₂", "family": "amorphous insulators on monolayer channels", "design": {"channel": "MoTe2", "host": "Zr", "guest": "Sr", "share": 0.1, "nitrogen": 0}, "what": "one periodic stack of amorphous Zr₀.₉Sr₀.₁O₁.₉ and monolayer MoTe₂, with two interfaces", "formula": "Mo12Sr5Zr42H8O93Te24", "method": "A stack is periodic, with one perfect trigonal prismatic sheet of 12 formula units between the two faces of a film of the insulator. The film was melted and quenched alone by the learned potential PET-MAD, with every mass set to 25 u, and four hydrogens on each face, which extra anions balance (two H₂O in an oxide). Restraints kept it within 21 Å, the anions apart, and each hydrogen on an anion near its face. That potential, with D3's dispersion, laid the sheet on the film and set the stack's height. Then r²SCAN+rVV10 relaxed its atoms for up to about eight steps at Γ, and r²SCAN at one other k-point lined up the sheet and the film's middle by the potentials at their atoms. The insulator's edges are medians over 6 cells of the glass alone, which PET-MAD quenched and r²SCAN relaxed. They are from PBE0 with 1/ε∞ of exact exchange, in one snapshot of PET-MAD's zero-point and 300 K vibrations. The sheet is cut from the 2H crystal, as r²SCAN+rVV10 relaxes that. Its edges are the free sheet's in HSE06, each moved as spin–orbit coupling moves r²SCAN's. The code is our DFT code, but for the crystal, the spin–orbit shifts and the glass's ε∞, which are VASP's.", "check_against_measurements": {"summary": "This method failed its check, against 20 barriers for holes by photoemission on MoS₂ and WS₂ of one or more layers. A change of insulator was 1.31 eV off (root mean square), where 0.5 was allowed and predicting no change gives 1.28. The values were 1.0 eV off, and the worst, one each of TiO₂ and ZnO, 2.5 eV. Three changes of channel on silica were 0.95 eV off, against 0.57. Six conduction edges by internal photoemission were from 0.4 eV too low to 1.4 eV too high. These figures are from before hydrogen was tethered to the anions in the melt. The channel's gap, which the barrier for electrons subtracts, is unchecked, as are the density, the permittivity and the bonds.", "properties": {}}, "caveats": ["The barriers rest on the dipoles of the film's faces, which the potential and the assumed amount of hydrogen set, and the standard errors leave that out. The potential feels no long-range field, and nothing keeps a film unpolarised. So a stack's barriers are for the film's middle, between faces whose own can differ by 2 eV. An insulator that is grown on a sheet may meet it quite differently, and its screening of the sheet's gap isn't included.", "A stack has a gap if r²SCAN gives it over 0.3 eV at its one k-point. The others are averaged in, and the mean is unsound if they are the majority.", "By our own rule, a cell is partly crystallised if its cations' strongest Bragg peak is over half a perfect crystal's. Glassy ones have 0.15 to 0.4 of it, and some lie between.", "The hybrid's gaps of these glasses can miss those of real films by about 2 eV either way. Silica's is 9.9 eV against a measured 8.9 (Afanas'ev and Stesmans, 2000).", "The quick quench leaves defects in some films, such as molecules of water, or silicon with under four anions."], "this_stack": {"electron_barrier_ev": 1.727, "hole_barrier_ev": 2.473, "r2scan_gap_at_one_k_point_ev": 1.52}, "mean_of_all_stacks": {"electron_barrier_ev": 1.732, "hole_barrier_ev": 2.469, "percent_with_a_gap": 100.0}, "partly_crystallised": false, "strongest_bragg_peak_of_the_cations": 0.273, "closest_pair_across_without_hydrogen": {"atoms": "Te–O", "angstrom": 3.08}, "hydrogens_on_no_anion": 0, "oxygens_with_two_or_more_hydrogens": 1, "quench_ps": 14.4, "structure_from_learned_potential": {"lattice_angstrom": [[12.271, 0.0, 0.0], [-6.135, 10.627, 0.0], [0.0, 0.0, 24.781]], "sites_fractional": [["Mo", 0.1599, 0.6651, 0.0607], ["Te", 0.8261, 0.3318, 0.9866], ["Te", 0.8275, 0.3305, 0.132], ["Mo", 0.3274, 0.9978, 0.0629], ["Te", 0.9932, 0.6652, 0.9882], ["Te", 0.9933, 0.664, 0.1334], ["Mo", 0.159, 0.1652, 0.0621], ["Te", 0.8262, 0.8303, 0.9883], ["Te", 0.8252, 0.8317, 0.1341], ["Mo", 0.3263, 0.4985, 0.0616], ["Te", 0.9936, 0.1642, 0.9882], ["Te", 0.9916, 0.1667, 0.133], ["Mo", 0.4933, 0.8311, 0.0612], ["Te", 0.1623, 0.4999, 0.988], ["Te", 0.1575, 0.4971, 0.1326], ["Mo", 0.4936, 0.3321, 0.0625], ["Te", 0.1604, 0.9956, 0.9922], ["Te", 0.1587, 0.9979, 0.1349], ["Mo", 0.6593, 0.6648, 0.0613], ["Te", 0.3266, 0.3311, 0.9896], ["Te", 0.326, 0.332, 0.1346], ["Mo", 0.8265, 0.9981, 0.0607], ["Te", 0.4923, 0.6639, 0.9888], ["Te", 0.4928, 0.665, 0.134], ["Mo", 0.6608, 0.1646, 0.0605], ["Te", 0.327, 0.8322, 0.989], ["Te", 0.3268, 0.8309, 0.1338], ["Mo", 0.827, 0.4978, 0.0605], ["Te", 0.4913, 0.1636, 0.9903], ["Te", 0.4957, 0.1653, 0.1342], ["Mo", 0.9914, 0.8299, 0.062], ["Te", 0.6588, 0.4975, 0.989], ["Te", 0.6621, 0.4994, 0.1338], ["Mo", 0.9932, 0.3319, 0.0591], ["Te", 0.6592, 0.9967, 0.988], ["Te", 0.6603, 0.9984, 0.1333], ["O", 0.8469, 0.0085, 0.8463], ["O", 0.923, 0.594, 0.7069], ["Zr", 0.7994, 0.6903, 0.3588], ["O", 0.2036, 0.2837, 0.792], ["O", 0.5506, 0.9374, 0.7818], ["Zr", 0.0381, 0.1657, 0.8352], ["O", 0.0218, 0.2833, 0.4039], ["Sr", 0.2475, 0.7506, 0.5134], ["O", 0.5764, 0.3925, 0.4008], ["Zr", 0.4266, 0.932, 0.7273], ["O", 0.8506, 0.5017, 0.2323], ["Zr", 0.2962, 0.2985, 0.7192], ["O", 0.3547, 0.6162, 0.508], ["O", 0.855, 0.4713, 0.5134], ["Zr", 0.6923, 0.872, 0.4366], ["O", 0.2657, 0.1778, 0.4681], ["Zr", 0.8853, 0.6676, 0.513], ["Zr", 0.3854, 0.8523, 0.3747], ["Zr", 0.3131, 0.4449, 0.5335], ["O", 0.7723, 0.5967, 0.4427], ["O", 0.8137, 0.7258, 0.7379], ["Zr", 0.6767, 0.9008, 0.6752], ["O", 0.8454, 0.5259, 0.3608], ["O", 0.0202, 0.5662, 0.7952], ["O", 0.9794, 0.4746, 0.4185], ["O", 0.594, 0.1992, 0.7129], ["Zr", 0.6261, 0.0997, 0.4316], ["O", 0.3981, 0.4828, 0.2783], ["Zr", 0.0203, 0.3965, 0.3438], ["Zr", 0.6341, 0.3148, 0.7799], ["O", 0.36, 0.2781, 0.3526], ["O", 0.8602, 0.327, 0.3051], ["O", 0.1685, 0.5061, 0.7416], ["Zr", 0.873, 0.9326, 0.571], ["O", 0.7248, 0.9109, 0.5131], ["O", 0.9313, 0.7636, 0.8299], ["O", 0.7278, 0.2035, 0.8269], ["O", 0.5413, 0.2362, 0.8585], ["Zr", 0.7544, 0.4113, 0.2982], ["O", 0.2586, 0.1154, 0.698], ["O", 0.6943, 0.5548, 0.2992], ["Zr", 0.2359, 0.4652, 0.8034], ["Zr", 0.1697, 0.9763, 0.7504], ["O", 0.801, 0.4413, 0.8387], ["O", 0.4699, 0.5737, 0.5878], ["O", 0.4959, 0.037, 0.3545], ["O", 0.9295, 0.307, 0.5579], ["O", 0.1268, 0.5873, 0.3296], ["Sr", 0.2126, 0.2404, 0.2748], ["O", 0.827, 0.8529, 0.4033], ["Zr", 0.7735, 0.4171, 0.432], ["O", 0.2584, 0.4672, 0.3767], ["O", 0.0688, 0.3588, 0.8491], ["O", 0.2054, 0.4026, 0.5995], ["O", 0.5795, 0.6025, 0.382], ["O", 0.985, 0.768, 0.3635], ["O", 0.3565, 0.0263, 0.5476], ["O", 0.045, 0.7203, 0.4679], ["O", 0.8058, 0.3902, 0.6174], ["Zr", 0.8354, 0.8477, 0.8048], ["Zr", 0.1119, 0.6404, 0.7199], ["O", 0.3024, 0.7551, 0.7214], ["O", 0.6721, 0.1444, 0.6096], ["O", 0.942, 0.65, 0.5901], ["O", 0.9478, 0.2777, 0.6674], ["O", 0.8137, 0.36, 0.7443], ["O", 0.3933, 0.4881, 0.7457], ["O", 0.0957, 0.5291, 0.5236], ["O", 0.1296, 0.1097, 0.8805], ["O", 0.7431, 0.0909, 0.7136], ["Sr", 0.901, 0.0389, 0.3367], ["O", 0.4406, 0.3765, 0.5311], ["O", 0.9275, 0.2047, 0.7794], ["O", 0.2935, 0.6721, 0.2377], ["O", 0.7938, 0.262, 0.4673], ["O", 0.5133, 0.8856, 0.4349], ["Zr", 0.8714, 0.6031, 0.7882], ["Zr", 0.4944, 0.0049, 0.5881], ["O", 0.03, 0.0347, 0.7724], ["O", 0.4076, 0.3488, 0.6515], ["Zr", 0.8592, 0.6862, 0.6608], ["O", 0.451, 0.1221, 0.4387], ["O", 0.1303, 0.3823, 0.2859], ["O", 0.5708, 0.6877, 0.4704], ["O", 0.6829, 0.5769, 0.5395], ["O", 0.567, 0.7226, 0.702], ["O", 0.6553, 0.7125, 0.8111], ["O", 0.7932, 0.938, 0.7441], ["O", 0.1081, 0.1251, 0.3756], ["Zr", 0.4172, 0.1878, 0.5068], ["O", 0.6682, 0.5665, 0.6615], ["Zr", 0.483, 0.2052, 0.365], ["Zr", 0.5774, 0.507, 0.464], ["O", 0.6765, 0.4926, 0.7715], ["O", 0.7432, 0.0399, 0.4034], ["Zr", 0.986, 0.5067, 0.5872], ["O", 0.4527, 0.8348, 0.5602], ["Zr", 0.5482, 0.7453, 0.5466], ["Zr", 0.9997, 0.3668, 0.4775], ["Zr", 0.3838, 0.6139, 0.4223], ["Zr", 0.7742, 0.2537, 0.6744], ["O", 0.0172, 0.0704, 0.253], ["O", 0.4586, 0.2866, 0.7471], ["Zr", 0.0377, 0.2467, 0.6023], ["Zr", 0.9452, 0.1181, 0.7111], ["O", 0.4167, 0.7115, 0.3461], ["O", 0.3589, 0.5995, 0.8501], ["O", 0.3865, 0.4513, 0.45], ["O", 0.5914, 0.1018, 0.5148], ["Zr", 0.9114, 0.3712, 0.8125], ["Zr", 0.4487, 0.1978, 0.6711], ["O", 0.3286, 0.9929, 0.7738], ["Zr", 0.2086, 0.2785, 0.4171], ["O", 0.2647, 0.6891, 0.4248], ["Zr", 0.5997, 0.6065, 0.7443], ["O", 0.6189, 0.3368, 0.4931], ["O", 0.9208, 0.8531, 0.631], ["Zr", 0.7294, 0.0522, 0.7963], ["O", 0.1504, 0.3355, 0.4905], ["Zr", 0.5168, 0.4612, 0.3277], ["O", 0.3976, 0.0184, 0.6558], ["O", 0.6824, 0.8182, 0.6051], ["O", 0.1052, 0.8133, 0.7198], ["O", 0.1206, 0.2207, 0.6789], ["Zr", 0.0748, 0.6762, 0.389], ["Sr", 0.3395, 0.5999, 0.667], ["O", 0.7979, 0.8139, 0.3005], ["Zr", 0.7209, 0.2814, 0.546], ["Sr", 0.0839, 0.9474, 0.433], ["Zr", 0.2881, 0.5571, 0.297], ["O", 0.0112, 0.1067, 0.5551], ["O", 0.6742, 0.2602, 0.3824], ["O", 0.5438, 0.2745, 0.5967], ["Zr", 0.5584, 0.4613, 0.5985], ["O", 0.5607, 0.3091, 0.2952], ["O", 0.227, 0.857, 0.3808], ["O", 0.8636, 0.0392, 0.64], ["O", 0.1209, 0.5898, 0.643], ["O", 0.9237, 0.8448, 0.5146], ["O", 0.526, 0.9135, 0.6601], ["H", 0.768, 0.7745, 0.266], ["H", 0.9794, 0.9851, 0.2405], ["H", 0.9236, 0.4924, 0.2285], ["H", 0.2264, 0.6911, 0.2373], ["H", 0.4443, 0.6676, 0.848], ["H", 0.5335, 0.2889, 0.8854], ["H", 0.163, 0.0712, 0.904], ["H", 0.6051, 0.2164, 0.8715]]}, "structure_after_r2scan": {"lattice_angstrom": [[12.271, 0.0, 0.0], [-6.135, 10.627, 0.0], [0.0, 0.0, 24.781]], "sites_fractional": [["Mo", 0.1786, 0.6676, 0.0508], ["Te", 0.8448, 0.3347, 0.9765], ["Te", 0.8466, 0.3327, 0.122], ["Mo", 0.3445, 0.998, 0.0522], ["Te", 0.0105, 0.666, 0.9781], ["Te", 0.0103, 0.6653, 0.1232], ["Mo", 0.1777, 0.1659, 0.0499], ["Te", 0.8438, 0.8314, 0.9773], ["Te", 0.8438, 0.834, 0.1235], ["Mo", 0.3437, 0.4994, 0.051], ["Te", 0.0106, 0.1665, 0.9772], ["Te", 0.0104, 0.1679, 0.1214], ["Mo", 0.5105, 0.833, 0.0511], ["Te", 0.1803, 0.5032, 0.9774], ["Te", 0.1754, 0.4981, 0.1227], ["Mo", 0.5105, 0.3357, 0.052], ["Te", 0.1789, 0.9964, 0.9799], ["Te", 0.1766, 0.9996, 0.1236], ["Mo", 0.6777, 0.6668, 0.051], ["Te", 0.3445, 0.3337, 0.978], ["Te", 0.3415, 0.3318, 0.1239], ["Mo", 0.8435, 0.9986, 0.0495], ["Te", 0.5109, 0.6664, 0.9785], ["Te", 0.5104, 0.666, 0.1239], ["Mo", 0.6806, 0.1668, 0.0501], ["Te", 0.3449, 0.8338, 0.978], ["Te", 0.3447, 0.8327, 0.1241], ["Mo", 0.843, 0.4987, 0.0505], ["Te", 0.5101, 0.1675, 0.9815], ["Te", 0.5137, 0.1678, 0.1236], ["Mo", 0.0092, 0.8317, 0.0511], ["Te", 0.6762, 0.4997, 0.9781], ["Te", 0.6784, 0.5012, 0.1241], ["Mo", 0.0114, 0.3346, 0.0485], ["Te", 0.6759, 0.998, 0.9772], ["Te", 0.6791, 0.9999, 0.1229], ["O", 0.8485, 0.0031, 0.8496], ["O", 0.9061, 0.5757, 0.7156], ["Zr", 0.7979, 0.6931, 0.3625], ["O", 0.194, 0.281, 0.7927], ["O", 0.5395, 0.9511, 0.7871], ["Zr", 0.0341, 0.1642, 0.8406], ["O", 0.0219, 0.2894, 0.4085], ["Sr", 0.2446, 0.7526, 0.5159], ["O", 0.5753, 0.3973, 0.4036], ["Zr", 0.4127, 0.9325, 0.7308], ["O", 0.834, 0.4878, 0.2296], ["Zr", 0.2893, 0.301, 0.72], ["O", 0.3542, 0.62, 0.511], ["O", 0.8526, 0.4749, 0.5176], ["Zr", 0.6936, 0.8781, 0.4408], ["O", 0.2631, 0.1831, 0.4722], ["Zr", 0.8819, 0.6706, 0.5169], ["Zr", 0.3829, 0.8547, 0.3782], ["Zr", 0.3122, 0.4489, 0.5374], ["O", 0.7709, 0.6003, 0.4458], ["O", 0.8103, 0.7245, 0.743], ["Zr", 0.6688, 0.9042, 0.6784], ["O", 0.8463, 0.5316, 0.3637], ["O", 0.0051, 0.5535, 0.8027], ["O", 0.9779, 0.4791, 0.4223], ["O", 0.5859, 0.206, 0.7129], ["Zr", 0.6244, 0.1029, 0.4349], ["O", 0.3954, 0.4838, 0.2815], ["Zr", 0.0212, 0.4016, 0.3474], ["Zr", 0.6168, 0.3138, 0.7812], ["O", 0.3588, 0.2809, 0.3559], ["O", 0.8616, 0.3344, 0.3093], ["O", 0.1656, 0.5075, 0.7465], ["Zr", 0.8717, 0.9369, 0.577], ["O", 0.7256, 0.9147, 0.5173], ["O", 0.9155, 0.7496, 0.8368], ["O", 0.7419, 0.187, 0.8475], ["O", 0.5362, 0.1889, 0.849], ["Zr", 0.7536, 0.4153, 0.3], ["O", 0.2501, 0.121, 0.6891], ["O", 0.6946, 0.559, 0.3028], ["Zr", 0.2326, 0.4631, 0.8076], ["Zr", 0.1462, 0.9711, 0.7345], ["O", 0.7754, 0.4251, 0.8415], ["O", 0.4688, 0.5787, 0.5917], ["O", 0.4945, 0.0402, 0.3592], ["O", 0.9261, 0.311, 0.562], ["O", 0.1271, 0.5922, 0.3334], ["Sr", 0.2111, 0.2434, 0.2776], ["O", 0.8263, 0.8564, 0.4077], ["Zr", 0.7724, 0.4208, 0.4349], ["O", 0.2567, 0.4706, 0.3801], ["O", 0.0658, 0.3537, 0.8541], ["O", 0.2047, 0.4073, 0.6042], ["O", 0.5748, 0.6037, 0.3849], ["O", 0.9836, 0.7733, 0.3671], ["O", 0.3551, 0.0314, 0.5505], ["O", 0.0415, 0.7234, 0.4713], ["O", 0.8005, 0.39, 0.6216], ["Zr", 0.8318, 0.8431, 0.8087], ["Zr", 0.0965, 0.6289, 0.7256], ["O", 0.2851, 0.7564, 0.7258], ["O", 0.6668, 0.1434, 0.6138], ["O", 0.9396, 0.6539, 0.5947], ["O", 0.9409, 0.2785, 0.6725], ["O", 0.7964, 0.3371, 0.7541], ["O", 0.3881, 0.4882, 0.7481], ["O", 0.0935, 0.5321, 0.5283], ["O", 0.132, 0.0956, 0.8734], ["O", 0.7343, 0.09, 0.7192], ["Sr", 0.8979, 0.0397, 0.3378], ["O", 0.441, 0.383, 0.5349], ["O", 0.9214, 0.1989, 0.7845], ["O", 0.2923, 0.6646, 0.2363], ["O", 0.7924, 0.2663, 0.471], ["O", 0.513, 0.8911, 0.4384], ["Zr", 0.8562, 0.5907, 0.7953], ["Zr", 0.4898, 0.0065, 0.5913], ["O", 0.0206, 0.0248, 0.7689], ["O", 0.4118, 0.3598, 0.6548], ["Zr", 0.8759, 0.6989, 0.6681], ["O", 0.4511, 0.1294, 0.4427], ["O", 0.1288, 0.385, 0.2898], ["O", 0.5699, 0.6931, 0.4727], ["O", 0.6812, 0.5847, 0.5417], ["O", 0.5588, 0.7253, 0.7048], ["O", 0.6485, 0.7142, 0.8133], ["O", 0.7822, 0.9344, 0.748], ["O", 0.1058, 0.1306, 0.3788], ["Zr", 0.4146, 0.1937, 0.5106], ["O", 0.6766, 0.5779, 0.6637], ["Zr", 0.4817, 0.2083, 0.3682], ["Zr", 0.5751, 0.5093, 0.4667], ["O", 0.6611, 0.4895, 0.7732], ["O", 0.7437, 0.0453, 0.4072], ["Zr", 0.9797, 0.5076, 0.5904], ["O", 0.4506, 0.8368, 0.5639], ["Zr", 0.5469, 0.7482, 0.5496], ["Zr", 0.9972, 0.3701, 0.4813], ["Zr", 0.3845, 0.617, 0.4247], ["Zr", 0.7671, 0.2535, 0.6787], ["O", 0.0166, 0.0746, 0.2554], ["O", 0.4392, 0.276, 0.7496], ["Zr", 0.0355, 0.2527, 0.6077], ["Zr", 0.9368, 0.1159, 0.7154], ["O", 0.414, 0.7144, 0.3485], ["O", 0.3639, 0.5971, 0.8515], ["O", 0.3846, 0.4544, 0.4536], ["O", 0.59, 0.1044, 0.5183], ["Zr", 0.8972, 0.3574, 0.8225], ["Zr", 0.4416, 0.201, 0.6702], ["O", 0.2921, 0.9807, 0.7686], ["Zr", 0.2059, 0.2838, 0.4206], ["O", 0.2646, 0.6926, 0.4279], ["Zr", 0.5966, 0.6113, 0.7452], ["O", 0.6186, 0.3431, 0.4956], ["O", 0.9259, 0.8661, 0.6391], ["Zr", 0.7221, 0.0432, 0.8018], ["O", 0.1488, 0.3394, 0.495], ["Zr", 0.5151, 0.4629, 0.3302], ["O", 0.3908, 0.0201, 0.6584], ["O", 0.679, 0.8216, 0.609], ["O", 0.0716, 0.7981, 0.7074], ["O", 0.1115, 0.2207, 0.6819], ["Zr", 0.0717, 0.6791, 0.3919], ["Sr", 0.3339, 0.6069, 0.6707], ["O", 0.7933, 0.8162, 0.3049], ["Zr", 0.7169, 0.2834, 0.5494], ["Sr", 0.0812, 0.9508, 0.4365], ["Zr", 0.2871, 0.5607, 0.2987], ["O", 0.0084, 0.1111, 0.5612], ["O", 0.673, 0.2642, 0.3858], ["O", 0.5417, 0.2785, 0.5977], ["Zr", 0.5626, 0.4723, 0.6027], ["O", 0.5598, 0.3133, 0.2987], ["O", 0.2251, 0.8602, 0.3845], ["O", 0.8535, 0.0414, 0.6441], ["O", 0.1085, 0.5818, 0.6492], ["O", 0.9231, 0.8481, 0.5211], ["O", 0.513, 0.9104, 0.6653], ["H", 0.7644, 0.778, 0.27], ["H", 0.9792, 0.9958, 0.2366], ["H", 0.9028, 0.4738, 0.2213], ["H", 0.2368, 0.696, 0.2274], ["H", 0.4538, 0.653, 0.8492], ["H", 0.5078, 0.2082, 0.8825], ["H", 0.1774, 0.0511, 0.8699], ["H", 0.6135, 0.18, 0.8577]]}, "definitions": "The barrier for holes is the channel's valence edge less the insulator's, and that for electrons is the insulator's conduction edge less the channel's. By our own rule, the glass's valence edge passes over one filled level for every 20 anions, which in oxides usually puts it 0.2 to 0.7 eV under the highest, and with nitrogen can put it further. Its conduction edge passes over up to as many empty levels that are spread over fewer than ten atoms.", "run_times": ["r²SCAN and HSE06 on the channel in our DFT code, 2 runs (3 to 12 atoms): 17 to 235 s each on 16 vCPUs (AMD EPYC, Intel Xeon).", "melt, quench and vibrations of the glass with PET-MAD, 6 runs (99 atoms): 1,407 to 3,397 s each on 4 vCPUs (AMD EPYC).", "r²SCAN relaxation of the glass in our DFT code, 6 runs (99 atoms): 95 to 653 s each on 16 vCPUs (AMD EPYC, Intel Xeon).", "levels of the glass in our DFT code, once with HSE06 and twice with dielectric-dependent PBE0, 6 runs (99 atoms): 239 to 383 s each on 16 vCPUs (AMD EPYC, Intel Xeon).", "melt and quench of the film with PET-MAD, 16 runs (148 atoms): 1,326 to 3,164 s each on 4 vCPUs (AMD EPYC, Intel Xeon).", "relaxation of the sheet on the film with PET-MAD and D3, 16 runs (184 atoms): 489 to 826 s each on 4 vCPUs (AMD EPYC).", "r²SCAN+rVV10 relaxation of the stack in our DFT code, 16 runs (184 atoms): 128 to 544 s each on 16 vCPUs (AMD EPYC, Intel Xeon)."]}